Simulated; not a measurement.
{"property": "binding energies and charge levels of a defect pair", "host": "diamond", "formula": "C", "space_group": "Fd-3m", "defect": "Mg on a site of C next to N on a site of C", "symbol": "Mg_C–N_C", "method": "The defects' values and the gaps are calculated by DFT, and not measured. The main ones are the hybrid HSE06's, with r²SCAN's beside them where those were obtained. The program is the DFT code, a plane-wave PAW code, at 420 eV, with one mean-value k-point in each supercell. In every functional the cell is held at r²SCAN's lattice, and the host's sites and the distances between them are r²SCAN's. At each charge r²SCAN relaxed many starts in the small cell (sites, bonds made or broken, spins and random moves), and the best of those in the main cell. HSE06 then relaxed the best few at the charges that might be stable, with further starts where a carrier might settle on one atom. In the main cell the lowest states' energies add r²SCAN's change from that k-point to a 2×2×2 mesh. Charged cells have Kumagai and Oba's correction (Phys. Rev. B 89, 195205), by our own code, with the static permittivity. Band edges are the perfect crystal's in the same functional, a hybrid's from a coarse mesh plus r²SCAN's change to a fine one, and they aren't shifted to the measured gap. As a check of the size, r²SCAN's lowest structures were relaxed again in the large cell. There is no spin–orbit coupling, dispersion term or vibrational energy. Each run's spin is collinear and fixed. Open shells with no net spin were tried only on dangling bonds in a covalent crystal, or where some moments had turned over by themselves. Holes on separate anions were mostly tried only with parallel spins, so their net spin is undecided.", "known_error": "Against 60 measured levels of pairs, most of them in Si and none a deep one in an oxide, this method's HSE06 missed by 0.09 eV on average and by at most 0.42, so close levels or spins may be in the wrong order, and 14 of the 60 came out metastable or at or beyond a band's edge. Against 18 measured binding energies HSE06 missed by 0.21 eV on average and by at most 0.74, nearly always binding too strongly. Other functionals' values weren't checked against measurements. Levels in wide-gap oxides and nitrides are probably less sure, since they move with the share of exact exchange. The large cell moved about 95% of r²SCAN's levels and bindings by 0.09 eV or less, though it tends to move a layered host's further. Searching 61 defects again, with three times the random moves, found a lower state in HSE06 for 5 of them, by 0.2 to 0.5 eV, and at 7 of 183 stable charges.", "definitions": "The two parts are nearest neighbours of their kinds of site, and an interstitial lies beside its partner or on an atom beside it. A binding energy is the separate parts' energy less the pair's, so it's positive where they attract. At a fixed charge the parts share it in the cheapest way that their counted states allow, which may leave a hole (h⁺) or an electron (e⁻) to the crystal. At a given Fermi level each has its own stable charge, and electrons come and go at that level. A neutral defect is the lowest of its neutral state and its charged ones with their carriers given to the crystal, at the band's edge or self-trapped. Each charge has the lowest sites, shape and spin that were found for it, so a level may join states on unlike sites. Levels are thermodynamic. Stable charges, structures and unlabelled values are HSE06's. A level at or just beyond an edge is of a localised state, and may lie inside the real gap, above all where HSE06's is too narrow. Another functional's values are for the same charges, from its own valence band, and may lie outside its own gap. They're left out where no such state was obtained in it, or its lowest isn't counted. A state isn't counted if a carrier has over 30% of its weight spread on the far half of the atoms, so shallow, hydrogen-like levels are missing, and such a donor or acceptor shows as charged across the gap. Nor is one in which the host breaks down at an extreme charge, by joining its anions with more holes than the parts bring or by further atoms leaving their sites, though most that have a milder charge's shape do count, as do most pairs with v_O at +2. Such states weren't searched in full. A state's energy is its cell's less the perfect cell's, with its electrons exchanged at the valence band's top and no reservoir for its atoms. Its nearest atoms are in Å from its middle. An atom's moment is the spin in its share of the cell, which can be a neighbour's dangling bond's. A small v is a vacancy.", "notes_with_values_in_HSE06_unless_they_name_another_method": [], "band_gap_eV": {"HSE06": 5.3, "r2SCAN": 4.36}, "binding_energies": {"at_fixed_charge": [{"reaction": "Mg_C(0) + N_C(+1) → Mg_C–N_C(+1)", "binding_eV": {"HSE06": 3.21, "r2SCAN": 3.15, "r2SCAN_in_the_large_cell": 3.14}}, {"reaction": "Mg_C(-1) + N_C(+1) → Mg_C–N_C(0)", "binding_eV": {"HSE06": 3.99, "r2SCAN": 3.92, "r2SCAN_in_the_large_cell": 3.93}}, {"reaction": "Mg_C(-2) + N_C(+1) → Mg_C–N_C(-1)", "binding_eV": {"HSE06": 4.79, "r2SCAN": 4.69, "r2SCAN_in_the_large_cell": 4.69}}], "by_fermi_level_in_HSE06": [{"fermi_level": "the valence band's top", "reaction": "Mg_C(+1) + N_C(+1) + e⁻ → Mg_C–N_C(+1)", "binding_eV": {"HSE06": 1.9}}, {"fermi_level": "mid-gap", "reaction": "Mg_C(-1) + N_C(+1) + e⁻ → Mg_C–N_C(-1)", "binding_eV": {"HSE06": 4.52}}, {"fermi_level": "the conduction band's bottom", "reaction": "Mg_C(-2) + N_C(-1) → Mg_C–N_C(-1) + 2 e⁻", "binding_eV": {"HSE06": 2.21}}], "between_neutral_defects_in_HSE06": {"binding_eV": {"HSE06": 5.33}, "with_their_carriers_in_the_crystal": []}, "further_apart_in_r2SCAN": {"charge": -1, "about": "Some pairings beyond nearest neighbours, on the nearest pair's kinds of site, each relaxed once at its spin, with no search. A negative energy means that it's bound more strongly.", "pairings": [{"sites_apart_Å": 2.52, "energy_above_the_nearest_pair_eV": {"r2SCAN": 3.03}}, {"sites_apart_Å": 2.95, "energy_above_the_nearest_pair_eV": {"r2SCAN": 3.08}}, {"sites_apart_Å": 3.56, "energy_above_the_nearest_pair_eV": {"r2SCAN": 3.35}}]}}, "stable_charges_in_HSE06": [1, 0, -1], "charge_transition_levels": [{"transition": "(+1/0)", "above_valence_band_eV": {"HSE06": 1.32, "r2SCAN": 0.9, "r2SCAN_in_the_large_cell": 0.91}, "below_conduction_band_in_HSE06_eV": 3.98}, {"transition": "(0/-1)", "above_valence_band_eV": {"HSE06": 2.12, "r2SCAN": 1.73, "r2SCAN_in_the_large_cell": 1.74}, "below_conduction_band_in_HSE06_eV": 3.19}], "parts_alone": {"Mg_C": {"stable_charges_in_HSE06": [1, 0, -1, -2], "charge_transition_levels": [{"transition": "(+1/0)", "above_valence_band_eV": {"HSE06": 1.32, "r2SCAN": 0.88, "r2SCAN_in_the_large_cell": 0.88}, "below_conduction_band_in_HSE06_eV": 3.99}, {"transition": "(0/-1)", "above_valence_band_eV": {"HSE06": 2.1, "r2SCAN": 1.68, "r2SCAN_in_the_large_cell": 1.69}, "below_conduction_band_in_HSE06_eV": 3.2}, {"transition": "(-1/-2)", "above_valence_band_eV": {"HSE06": 2.92, "r2SCAN": 2.5, "r2SCAN_in_the_large_cell": 2.5}, "below_conduction_band_in_HSE06_eV": 2.38}]}, "N_C": {"stable_charges_in_HSE06": [1, 0, -1], "charge_transition_levels": [{"transition": "(+1/0)", "above_valence_band_eV": {"HSE06": 3.44, "r2SCAN": 2.8, "r2SCAN_in_the_large_cell": 2.79}, "below_conduction_band_in_HSE06_eV": 1.87}, {"transition": "(0/-1)", "above_valence_band_eV": {"HSE06": 4.59, "r2SCAN": 4.04, "r2SCAN_in_the_large_cell": 4.01}, "below_conduction_band_in_HSE06_eV": 0.71}]}}, "states": [{"method": "HSE06, with r²SCAN's change to the finer mesh in its energy", "charge": 3, "stable_for_fermi_levels_eV": null, "net_spin_μB": 0, "structure": "One Mg lies on a 4-fold site of C, with 1 N at 1.80 Å and 11 C at 1.90 to 2.57 Å. One N lies on a 4-fold site of C, with 3 C at 1.49 Å and 1 Mg at 1.80 Å. Those two atoms are 1.80 Å apart.", "energy_eV": {"HSE06": -1795.454}, "of_which_Kumagai_Oba_correction_eV": 2.607}, {"method": "HSE06, with r²SCAN's change to the finer mesh in its energy", "charge": 2, "stable_for_fermi_levels_eV": null, "net_spin_μB": 1, "structure": "One Mg lies on a 4-fold site of C, with 1 N at 1.82 Å and 11 C at 1.88 to 2.57 Å. One N lies on a 4-fold site of C, with 3 C at 1.49 Å and 1 Mg at 1.82 Å. Those two atoms are 1.82 Å apart. Its largest moments, in μB, are 0.51 on C, 0.47 on C and -0.42 on C. With opposed moments it may be a broken-symmetry stand-in, in which case the true spin state and the gaps to other spins may differ.", "energy_eV": {"HSE06": -1796.731}, "of_which_Kumagai_Oba_correction_eV": 1.264}, {"method": "HSE06, with r²SCAN's change to the finer mesh in its energy", "charge": 1, "stable_for_fermi_levels_eV": [0.0, 1.32], "net_spin_μB": 2, "structure": "One Mg lies on a 4-fold site of C, with 1 N at 1.80 Å and 11 C at 1.87 to 2.55 Å. One N lies 0.30 Å from a 4-fold site of C, with 3 C at 1.49 Å and 1 Mg at 1.80 Å. Those two atoms are 1.80 Å apart. Its largest moments, in μB, are 0.41 on C, 0.40 on C, 0.40 on C and 0.14 on Mg.", "energy_eV": {"HSE06": -1796.968}, "of_which_Kumagai_Oba_correction_eV": 0.356, "nearest_atoms": ["Mg 0.52 -0.52 0.52", "N -0.52 0.52 -0.52", "C -1.28 1.28 0.50", "C -1.28 -0.50 -1.28", "C 0.50 1.28 -1.28", "C -0.51 -1.62 1.62", "C 1.62 0.51 1.62", "C 1.62 -1.62 -0.51"], "next_state_found": {"method": "HSE06, with r²SCAN's change to the finer mesh in its energy", "higher_by_eV": {"HSE06": 0.19}, "net_spin_μB": 0, "structure": "One Mg lies on a 4-fold site of C, with 1 N at 1.80 Å and 11 C at 1.86 to 2.60 Å. One N lies on a 4-fold site of C, with 3 C at 1.49 Å and 1 Mg at 1.80 Å. Those two atoms are 1.80 Å apart. Its largest moments, in μB, are -0.55 on C, 0.29 on C and 0.27 on C. With opposed moments it may be a broken-symmetry stand-in, in which case the true spin state and the gaps to other spins may differ."}}, {"method": "HSE06, with r²SCAN's change to the finer mesh in its energy", "charge": 0, "stable_for_fermi_levels_eV": [1.32, 2.12], "net_spin_μB": 1, "structure": "One Mg lies on a 4-fold site of C, with 1 N at 1.80 Å and 11 C at 1.84 to 2.57 Å. One N lies 0.30 Å from a 4-fold site of C, with 3 C at 1.48 Å and 1 Mg at 1.80 Å. Those two atoms are 1.80 Å apart. Its largest moments, in μB, are 0.47 on C.", "energy_eV": {"HSE06": -1795.644}, "of_which_Kumagai_Oba_correction_eV": 0, "nearest_atoms": ["Mg -0.51 0.52 0.52", "N 0.51 -0.52 -0.52", "C 1.27 0.50 -1.28", "C 1.27 -1.29 0.50", "C -0.52 -1.28 -1.28", "C -1.59 1.60 -0.51", "C -1.59 -0.51 1.60", "C 0.52 1.63 1.63"]}, {"method": "HSE06, with r²SCAN's change to the finer mesh in its energy", "charge": -1, "stable_for_fermi_levels_eV": [2.12, 5.3], "net_spin_μB": 0, "structure": "One Mg lies on a 4-fold site of C, with 1 N at 1.81 Å and 11 C at 1.83 to 2.56 Å. One N lies 0.30 Å from a 4-fold site of C, with 3 C at 1.48 Å and 1 Mg at 1.81 Å. Those two atoms are 1.81 Å apart.", "energy_eV": {"HSE06": -1793.525}, "of_which_Kumagai_Oba_correction_eV": 0.231, "nearest_atoms": ["Mg 0.52 -0.52 0.52", "N -0.52 0.52 -0.52", "C 0.50 1.28 -1.28", "C -1.28 -0.50 -1.28", "C -1.28 1.28 0.50", "C -0.52 -1.59 1.59", "C 1.59 0.52 1.59", "C 1.59 -1.59 -0.52"]}, {"method": "HSE06, with r²SCAN's change to the finer mesh in its energy", "charge": -2, "stable_for_fermi_levels_eV": null, "net_spin_μB": 1, "structure": "One N lies 0.41 Å from a 4-fold site of C, with 2 C at 1.39 Å and 1 Mg at 1.76 Å. One Mg lies on a 4-fold site of C, with 1 N at 1.76 Å and 10 C at 1.84 to 2.56 Å. Those two atoms are 1.76 Å apart. Its largest moments, in μB, are 0.49 on C and 0.23 on N.", "energy_eV": {"HSE06": -1787.636}, "of_which_Kumagai_Oba_correction_eV": 1.084}, {"method": "HSE06, with r²SCAN's change to the finer mesh in its energy", "charge": -3, "stable_for_fermi_levels_eV": null, "net_spin_μB": 0, "structure": "One N lies 0.58 Å from a 4-fold site of C, with 2 C at 1.33 Å and 1 Mg at 1.74 Å. One Mg lies 0.36 Å from a 4-fold site of C, with 1 N at 1.74 Å and 10 C at 1.85 to 2.57 Å. Those two atoms are 1.74 Å apart.", "energy_eV": {"HSE06": -1781.616}, "of_which_Kumagai_Oba_correction_eV": 2.527}], "search": {"charges_tried": [-3, -2, -1, 0, 1, 2, 3], "r2SCAN_relaxations_in_the_small_cell": 279, "r2SCAN_relaxations_in_the_main_cell": 20, "HSE06_relaxations": 9}, "host_crystal": {"lattice": "relaxed in r²SCAN", "primitive_cell_Å": ["0.0000 1.7800 -1.7800", "-1.7800 -1.7800 0.0000", "0.0000 1.7800 1.7800"], "atoms_Å": ["C -1.3350 0.4450 -1.3350", "C -0.4450 1.3350 1.3350"], "static_permittivity_in_r2SCAN_xx_yy_zz": [5.8, 5.8, 5.8], "supercells": {"small": {"atoms": 96, "nearest_image_Å": 8.7}, "main": {"atoms": 216, "nearest_image_Å": 10.7, "matrix": [[-3, 0, 3], [-3, 0, -3], [-3, -6, -3]], "k_point": [0.23, -0.23, -0.25]}, "large": {"atoms": 512, "nearest_image_Å": 14.2}}}, "run_times": ["search of many r²SCAN relaxations, four at a time, in the small cell, 11 runs (96 atoms): 246 to 909 s each on 16 vCPUs (AMD EPYC, Intel Xeon).", "r²SCAN relaxation, in the main cell, 24 runs: 29 to 109 s each on 8 vCPUs (AMD EPYC, Intel Xeon).", "HSE06 band edges, in the primitive cell (2 atoms): 8 s on 32 vCPUs (AMD EPYC).", "r²SCAN band edges, in the primitive cell, 2 runs (2 atoms): 6 to 27 s each on 32 vCPUs (AMD EPYC).", "HSE06 relaxation, in the main cell, 10 runs: 4 to 15 s each on one H100.", "r²SCAN single point, in the main cell on 2×2×2 k-points, 21 runs: 34 to 108 s each on 16 vCPUs (AMD EPYC).", "r²SCAN single point, in the main cell, 9 runs: 21 to 63 s each on 8 vCPUs (AMD EPYC).", "r²SCAN relaxation, in the large cell: 44 s on 32 vCPUs (AMD EPYC).", "r²SCAN relaxation, in the large cell, 3 runs: 6 to 9 s each on one H100."]}